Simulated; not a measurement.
{"material": "amorphous Hf₃₅Ti₃₄Sc₃₁ oxide", "family": "amorphous high-κ oxides", "design": {"base": "Ti", "second": "Hf", "second_percent": 35, "third": "Sc", "third_percent": 31, "fourth": null, "fourth_percent": 0, "nitrogen": 0}, "nominal_atomic_percent": {"Hf": 12.3, "O": 64.85, "Sc": 10.9, "Ti": 11.95}, "method": "One cell of this glass, which learned potentials quenched from the melt and DFT then relaxed. One cell's values scatter about the glass's. Springs kept the hot anions from pairing. So fast a quench leaves more disorder than a real glass has, and the composition may really crystallise or unmix. VASP then calculated the cells in r²SCAN+rVV10 at one k-point, without spin. A cell counts as relaxed if no force is over 0.15 eV/Å. A learned potential proposes how the ions follow a strain or a field, and directions in which it slides are pinned. That can leave one cell's modulus a fifth too high. The moduli are Voigt's averages, an upper bound. Neighbours are counted within 1.32 times the cation's usual distance to its three nearest anions, and their means are over the cations. The mean bond length averages each kind of bond's median. The formation energy is from the elements' crystals and molecules, whose runs had their own cutoff and k-meshes, with no correction. The electrons' responses are plain r²SCAN's. The spectrum is of independent electrons on a finer mesh, with the empty bands raised by HSE06's shift. Tauc's line is fitted where α is 30,000 to 200,000 per cm, and no gap is given where it ends well below the cells' lowest transitions. The index is at 633 nm, from ε∞ in a finite field, with that spectrum's dispersion.", "check_against_measurements": {"summary": "Against measurements on dense films and bulk glasses of oxides and oxynitrides, this method's mean error, and its root-mean-square error in a change, were: density 1% low and 5% (45 cases); Young's modulus 18% low and 21% (29 cases); index 1% high and 3% (34 cases); dielectric constant κ 3% low and 37% (76 cases); Tauc gap 13% low and 23% (31 cases, and 1 with no value). Over amorphous materials of all sorts, they were 1% high and 2% for 50 bond lengths, and 1% high and 13% for 53 coordination numbers. No formation energy or thermal conductivity was compared.", "properties": {"density": {"bar": "met", "least_change_taken_as_resolved": "12%"}, "Young's modulus": {"bar": "missed, with an error in a change of 21% (23% among films), against a bar of 11% and 64% for predicting no change", "least_change_taken_as_resolved": "26%"}, "refractive index": {"bar": "missed, with an error in a change of 4.1% among films, against a bar of 3.5% and 19% for predicting no change", "least_change_taken_as_resolved": "7%"}, "dielectric constant κ": {"bar": "missed, with an error in a change of 37% (45% among films), against a bar of 15% and 90% for predicting no change", "least_change_taken_as_resolved": "57%"}, "Tauc gap": {"bar": "missed, with an error in a change of 23%, against a bar of 9% and 39% for predicting no change", "least_change_taken_as_resolved": "26%"}, "mean bond length": {"bar": "missed, with an error in a change of 2.7% among films, against a bar of 2% and 22% for predicting no change", "least_change_taken_as_resolved": "4%"}, "mean coordination number": {"bar": "missed, with an error in a change of 13% (15% among films), against a bar of 10% and 69% for predicting no change", "least_change_taken_as_resolved": "17%"}}}, "atoms_in_the_cell": {"Hf": 12, "O": 66, "Sc": 12, "Ti": 12}, "density_g_per_cm3": 5.874, "youngs_modulus_gpa": 109.548, "mean_coordination": 6.056, "mean_bond_length_angstrom": 2.052, "formation_energy_ev_per_atom": -3.611, "static_dielectric_constant": 21.875, "refractive_index": 2.173, "tauc_gap_ev": 4.32, "bulk_modulus_gpa": 103.634, "shear_modulus_gpa": 41.376, "electronic_dielectric_constant": 4.531, "hse06_gap_between_levels_at_gamma_ev": 4.032, "failures": [], "structure_from_the_learned_potential": {"cubic_cell_side_angstrom": 10.699, "positions_angstrom": {"Hf": [[0.287, 10.2, 8.217], [4.325, 10.401, 9.185], [3.805, 10.103, 1.666], [6.947, 2.994, 10.315], [0.024, 2.964, 8.454], [0.905, 0.792, 0.905], [5.86, 2.099, 7.262], [4.747, 10.667, 4.956], [8.851, 8.518, 1.367], [3.834, 4.745, 7.973], [2.117, 7.581, 7.324], [3.416, 2.52, 0.142]], "O": [[7.633, 9.704, 2.604], [10.325, 3.593, 6.736], [9.35, 7.954, 5.52], [1.218, 2.475, 10.48], [8.024, 1.683, 3.109], [4.969, 5.627, 1.581], [7.628, 4.222, 0.988], [2.592, 3.912, 1.559], [1.786, 9.244, 1.725], [5.437, 5.783, 6.799], [1.487, 8.213, 4.281], [6.015, 4.187, 4.044], [7.552, 6.893, 3.896], [5.061, 0.503, 2.997], [5.794, 3.776, 8.665], [3.687, 8.269, 6.088], [9.746, 1.191, 8.722], [4.618, 6.368, 4.124], [0.575, 6.443, 6.787], [3.312, 4.387, 9.928], [3.383, 6.66, 8.615], [4.331, 3.272, 6.477], [8.068, 6.705, 1.227], [8.711, 5.627, 6.383], [5.304, 2.468, 0.733], [0.555, 10.172, 10.161], [0.978, 3.098, 4.478], [10.629, 7.72, 0.775], [5.506, 8.8, 8.443], [6.174, 1.322, 5.345], [8.524, 3.826, 9.202], [2.55, 1.202, 2.198], [6.013, 6.44, 9.718], [0.27, 4.803, 9.47], [7.776, 9.072, 10.41], [10.0, 8.272, 3.137], [1.271, 1.216, 7.532], [3.824, 1.845, 8.843], [3.974, 9.102, 3.531], [2.945, 5.666, 6.226], [0.603, 8.019, 8.698], [2.412, 6.55, 2.896], [6.041, 9.095, 5.52], [9.133, 9.421, 8.069], [0.598, 0.134, 3.998], [3.392, 4.064, 4.08], [8.609, 6.554, 9.135], [5.379, 10.446, 0.413], [8.563, 4.449, 3.714], [2.661, 9.424, 8.57], [2.959, 0.421, 0.009], [7.262, 7.476, 7.348], [10.684, 1.961, 2.42], [0.895, 9.29, 6.461], [6.488, 0.959, 8.747], [2.114, 3.558, 7.603], [10.666, 4.879, 1.332], [3.805, 8.519, 0.232], [9.847, 10.475, 1.498], [9.091, 10.356, 4.756], [7.323, 3.291, 6.571], [0.087, 5.601, 4.214], [2.965, 1.14, 5.15], [4.398, 0.428, 7.04], [7.864, 1.362, 0.254], [2.11, 6.472, 0.366]], "Sc": [[6.929, 5.477, 2.466], [1.718, 8.476, 10.345], [8.188, 0.12, 9.344], [9.623, 7.388, 7.534], [9.118, 5.297, 10.674], [6.623, 0.681, 1.728], [7.394, 2.912, 4.606], [7.747, 8.837, 4.466], [10.403, 3.945, 3.067], [1.077, 4.697, 5.899], [7.395, 4.978, 7.75], [4.18, 6.59, 10.593]], "Ti": [[0.007, 9.198, 4.895], [9.441, 0.552, 3.108], [3.518, 5.12, 2.608], [7.117, 7.723, 9.269], [1.429, 4.8, 0.156], [1.696, 1.588, 3.856], [0.941, 7.717, 2.364], [9.07, 6.118, 4.735], [4.682, 4.804, 5.154], [2.88, 1.829, 7.097], [5.548, 7.837, 6.862], [3.297, 7.664, 4.337]]}}, "structure_relaxed_by_dft": {"cubic_cell_side_angstrom": 10.682, "positions_angstrom": {"Hf": [[0.284, 10.186, 8.205], [4.3, 10.376, 9.185], [3.799, 10.097, 1.672], [6.923, 2.953, 10.28], [0.018, 2.956, 8.436], [0.898, 0.789, 0.89], [5.839, 2.097, 7.247], [4.728, 10.646, 4.961], [8.824, 8.497, 1.379], [3.84, 4.742, 7.969], [2.118, 7.573, 7.308], [3.402, 2.517, 0.151]], "O": [[7.597, 9.66, 2.605], [10.312, 3.57, 6.706], [9.342, 7.938, 5.509], [1.21, 2.474, 10.445], [8.012, 1.674, 3.112], [4.962, 5.614, 1.579], [7.608, 4.197, 0.976], [2.56, 3.903, 1.556], [1.786, 9.24, 1.727], [5.433, 5.773, 6.788], [1.493, 8.189, 4.281], [6.01, 4.183, 4.03], [7.556, 6.884, 3.874], [5.046, 0.503, 3.0], [5.764, 3.781, 8.649], [3.682, 8.271, 6.079], [9.73, 1.185, 8.719], [4.625, 6.356, 4.114], [0.578, 6.425, 6.772], [3.304, 4.382, 9.912], [3.4, 6.663, 8.599], [4.317, 3.273, 6.466], [8.065, 6.675, 1.214], [8.691, 5.619, 6.373], [5.284, 2.478, 0.737], [0.536, 10.141, 10.15], [0.99, 3.108, 4.451], [10.614, 7.71, 0.783], [5.516, 8.813, 8.44], [6.158, 1.318, 5.338], [8.497, 3.802, 9.173], [2.556, 1.219, 2.181], [6.007, 6.432, 9.693], [0.264, 4.798, 9.436], [7.764, 9.053, 10.404], [9.994, 8.277, 3.136], [1.265, 1.217, 7.528], [3.812, 1.838, 8.831], [3.965, 9.087, 3.532], [2.944, 5.668, 6.2], [0.595, 7.997, 8.686], [2.421, 6.539, 2.882], [6.031, 9.089, 5.528], [9.108, 9.394, 8.062], [0.618, 0.146, 4.001], [3.399, 4.043, 4.066], [8.596, 6.524, 9.101], [5.365, 10.44, 0.412], [8.554, 4.435, 3.706], [2.642, 9.402, 8.553], [2.94, 0.417, 0.008], [7.249, 7.467, 7.329], [10.678, 1.962, 2.405], [0.882, 9.257, 6.459], [6.49, 1.017, 8.77], [2.11, 3.559, 7.592], [10.64, 4.881, 1.312], [3.794, 8.521, 0.21], [9.831, 10.45, 1.515], [9.084, 10.341, 4.743], [7.3, 3.295, 6.564], [0.09, 5.598, 4.191], [2.963, 1.142, 5.154], [4.398, 0.424, 7.04], [7.858, 1.344, 0.273], [2.109, 6.463, 0.354]], "Sc": [[6.926, 5.451, 2.449], [1.696, 8.445, 10.326], [8.174, 0.115, 9.338], [9.614, 7.372, 7.515], [9.085, 5.272, 10.65], [6.62, 0.659, 1.749], [7.385, 2.905, 4.61], [7.732, 8.819, 4.475], [10.388, 3.943, 3.042], [1.08, 4.688, 5.889], [7.376, 4.975, 7.743], [4.181, 6.591, 10.576]], "Ti": [[0.008, 9.185, 4.881], [9.447, 0.568, 3.108], [3.51, 5.093, 2.597], [7.12, 7.715, 9.25], [1.418, 4.794, 0.138], [1.715, 1.601, 3.847], [0.944, 7.712, 2.364], [9.055, 6.098, 4.724], [4.686, 4.801, 5.149], [2.871, 1.834, 7.09], [5.535, 7.838, 6.865], [3.297, 7.639, 4.332]]}}, "run_times": ["melt and quench on the learned potential PET-MAD-S 1.6 (with VASP's single points, to correct its pressure), 6 runs (97 to 102 atoms): 6,705 to 11,415 s each on 4 vCPUs (AMD EPYC).", "r²SCAN+rVV10 relaxation in VASP, 6 runs (97 to 102 atoms): 357 to 2,553 s each on 16 vCPUs (AMD EPYC, Intel Xeon).", "r²SCAN response to a field in VASP, 4 runs (97 to 102 atoms): 2,453 to 3,285 s each on 16 vCPUs (AMD EPYC, Intel Xeon).", "r²SCAN+rVV10 force constants in VASP, 4 runs (97 to 102 atoms): 913 to 1,153 s each on 16 vCPUs (AMD EPYC).", "r²SCAN+rVV10 elastic constants in VASP, 6 runs (97 to 102 atoms): 990 to 2,849 s each on 16 vCPUs (AMD EPYC, Intel Xeon).", "HSE06 levels in VASP, 4 runs (97 to 102 atoms): 291 to 411 s each on 16 vCPUs (AMD EPYC).", "r²SCAN optical spectrum in VASP, 4 runs (97 to 102 atoms): 854 to 1,921 s each on 16 vCPUs (AMD EPYC, Intel Xeon)."]}